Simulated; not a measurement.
{"formula": "LiInTe2", "space_group": "I-42d", "property": "an insulator's gap by GW with its levels iterated, and r²SCAN's screening held", "method": {"name": "evGW₀, starting from the crystal as relaxed in r²SCAN+rVV10", "program": "VASP 6.6.1; our DFT code", "as_run": ["evGW₀, by VASP on top of our DFT code's G₀W₀, on the structure that r²SCAN+rVV10 relaxed in our DFT code, without spin–orbit coupling or phonons. The levels in G are iterated, while the orbitals and the screening stay r²SCAN's."], "by_quantity": ["band gap, least direct gap: evGW₀"], "in_general": "The quasiparticle levels are put back into the Green's function until they reproduce themselves, while the orbitals and the screening stay r²SCAN's. That suits s and p semiconductors, and fails where r²SCAN's bands are poor. Spin–orbit coupling and phonons are left out. On nine simple solids it missed measured gaps, with phonons' effect removed, by 0.1 eV on average and 0.4 at worst. Our DFT code calculates the first step and VASP the further cycles. Our own scripts extrapolate the first step in plane waves and k-points, add the cycles' change, and interpolate onto denser bands."}, "notes": ["evGW₀, by VASP on top of our DFT code's G₀W₀, on the structure that r²SCAN+rVV10 relaxed in our DFT code, without spin–orbit coupling or phonons. The levels in G are iterated, while the orbitals and the screening stay r²SCAN's."], "values": {"band_gap_by_evGW₀_in_eV": 2.86, "least_direct_gap_by_evGW₀_in_eV": 2.86}, "structure": {"cell": {"a": 6.441, "c": 12.598}, "sites": [["Li", "4a", 0, 0, 0], ["In", "4b", 0, 0, 0.5], ["Te", "8d", 0.2422, 0.25, 0.125]], "relaxed_in": "r²SCAN+rVV10", "starting_structure": "a calculated one from the Materials Project"}, "notes_on_the_results": {"notes": ["Band gap by evGW₀: 2.86 eV, direct, at Γ.", "Between the two edge states r²SCAN gives a gap of 1.97 eV, one step of GW from it gives 2.74 and evGW₀ gives 2.86.", "One step keeps only the share Z of the correction, 0.77 at the top and 0.79 at the bottom, and iterating the levels restores part of the rest.", "Convergence: the first step is our DFT code's, extrapolated in its k-mesh and basis, with a remainder that is fitted to higher cutoffs in small cells. What the cycles add to it is VASP's, on 16 k-points with the screening cut off at 100 eV. The numerical error is about ±0.08 eV, its largest part from the first step's extrapolations.", "Spin–orbit coupling narrows r²SCAN's gap by 0.25 eV, which isn't included."], "on_the_method": {"caveats": ["The numerical error is about ±0.08 eV, its largest part from the first step's extrapolations."], "uncertainty_of_the_calculation": {"band gap": "0.08 eV"}}}, "run_times": {"this_calculation": ["Our DFT code, G₀W₀@r²SCAN quasiparticle energies with their ground state, 5 runs (8 atoms): from 13 s (4 k-points, 641 bands, 100 eV screening cutoff) to 55 s (32 k-points, 641 bands, 100 eV screening cutoff) on 4 vCPUs (AMD EPYC), summing to 2.7 min.", "Our DFT code, G₀W₀@r²SCAN quasiparticle energies with their ground state (8 atoms, 4 k-points, 2,544 bands, 260 eV screening cutoff): 81 s on 16 vCPUs (Intel Xeon).", "Our DFT code, r²SCAN+rVV10 single point with band energies (8 atoms, 32 k-points, bands at 5 k-points): 14 s on 4 vCPUs (Intel Xeon Platinum 8259CL).", "Our DFT code, r²SCAN single point, 2 runs (8 atoms): 10 s (32 k-points) and 13 s (147 k-points) on 4 vCPUs (Intel Xeon).", "Our DFT code, r²SCAN single point with band energies, 2 runs (8 atoms, 32 k-points): 7 s (bands at 3 k-points) and 23 s (bands at 39 k-points) on 4 vCPUs (Intel Xeon).", "Our DFT code, r²SCAN+SOC single point with band energies (8 atoms, 32 k-points, with a search for the band edges over many further k-points): 27 s on 4 vCPUs (AMD EPYC 9R45)."]}}